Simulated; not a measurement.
{"formula": "RuBiSb", "space_group": "P2_1/c", "property": "refractive index and optical absorption", "method": {"name": "r²SCAN with spin–orbit coupling, by independent particles, with the shift that would give HSE06's gap without the coupling, and without excitons, local fields or phonons", "program": "dft", "known_error": "In our tests it missed 15 measured gaps of compounds of Tl, Pb or Bi by 0.4 eV on average, mostly too low, and eight refractive indices were 4% too high."}, "notes": ["Each transition is smeared by 0.1 eV, which limits how well an onset is placed.", "The onsets share the error of HSE06's gap. In our tests on 13 compounds of Ru, Rh or Os without moments, to which it gave under 2.3 eV, HSE06's gap was always wider than the measured one, by 0.35 eV on average.", "The remaining notes are on the crystal's structure and ground state.", "The ground state's two gaps alone don't show whether spin–orbit coupling has inverted the bands.", "Without spin–orbit coupling, the gap in r²SCAN of a compound of Pb, Bi or Po can be far wider than the real one, as it is in PbTe and Bi₂Te₃."], "caution": "Some of these results are doubtful; see the notes after them.", "structure": {"cell": {"a": 6.55, "b": 6.838, "c": 6.922, "beta": 118.2}, "sites": [["Ru", "4e", 0.2414, 0.0061, 0.4929], ["Bi", "4e", 0.3403, 0.6416, 0.6773], ["Sb", "4e", 0.1553, 0.145, 0.8075]], "relaxed_in": "r²SCAN", "starting_structure": "a calculated one from the Alexandria database"}, "values": {"refractive_index_at_long_wavelengths": 5.01, "electronic_permittivity": 25.1, "refractive_index_at_589_nm": 5.15, "refractive_index_at_589_nm_by_polarisation": {"along a": 4.71, "along b": 5.2, "perpendicular to the ab plane": 5.55}, "birefringence_at_long_wavelengths": 1.117, "birefringence_at_589_nm": 0.834, "abbe_number": null, "onset_of_direct_absorption_at_1_per_μm_eV": 0.76, "onset_above_band_gap_eV": 0.32, "onset_of_direct_absorption_at_10_per_μm_eV": 0.98, "direct_absorption_at_589_nm_per_μm": 34, "efficiency_of_an_ideal_solar_cell_0.5_μm_thick_by_direct_absorption_percent": 9.8}, "ground_state": {"method": "r²SCAN", "program": "dft", "energy_above_hull_meV_per_atom": 42, "magnetic_order": "none"}, "notes_on_the_results": {"notes": ["Every transition is moved up by 0.29 eV, which without the coupling would make the least direct gap 0.59 eV, as in HSE06. The coupling widens r²SCAN's least direct gap by 0.09 eV, to 0.39 eV, which the shift makes 0.68 eV. It widens r²SCAN's band gap by 0.10 eV, and the same change turns the 0.34 eV in HSE06 into 0.44 eV.", "Some polarisation reaches 1 per μm at 0.73 eV, and at 0.81 eV all of them do, a spread of 0.09 eV. The first polarisation lies along b and the last at 14° from a, 90° apart.", "Up to 8 eV, the mean ε₂, smoothed by 0.1 eV, has peaks of 17 at 1.2 eV and 28 at 3.5 eV.", "Light of 589 nm lies above the direct gap, so the index there is the real part of a complex one, which we haven't tested and which can change fast with the wavelength. The mean index rises by 0.2031 from 656 to 486 nm, for an Abbe number of 20.4, which doesn't count, since the crystal absorbs at or near those wavelengths.", "Sunlight (AM1.5G) offers 66.8 mA/cm² above the band gap of 0.44 eV, of which a film 500 nm thick on a mirror, with no reflection at its front, absorbs 58.1 by direct transitions. With only the radiative loss of a perfect absorber with that gap, a film's efficiency would be 9.8%.", "Without the coupling, by the same functional and shift, absorption would reach 1 per μm at 0.75 eV, which is 0.41 eV above its band gap of 0.34 eV; the spread between polarisations would be 0.16 eV; at 589 nm the absorption would be 30 per μm and the index 5.23; a film's efficiency would be 5.6%."]}, "run_times": {"this_property": ["r²SCAN single point, 2 runs (12 atoms): 7 s (32 k-points) and 18 s (144 k-points) on 4 vCPUs (AMD EPYC).", "r²SCAN single point with band energies, 3 runs (12 atoms, 96 k-points): from 12 s (bands at 80 k-points) to 20 s (bands at 156 k-points) on 16 vCPUs (AMD EPYC), summing to 45 s.", "HSE06 single point with band energies, 3 runs (12 atoms, 64 k-points): from 38 s (bands at 8 k-points) to 44 s (bands at 10 k-points) on 16 vCPUs (AMD EPYC), summing to 2.1 min.", "r²SCAN+SOC single point with band energies (12 atoms, 60 k-points, with a search for the band edges over many further k-points): 27 s on 16 vCPUs (AMD EPYC).", "r²SCAN+SOC ground state and band symmetries (12 atoms, 4×4×4 k-mesh): 89 s on 16 vCPUs (AMD EPYC).", "r²SCAN+SOC single point with independent-particle optics (12 atoms, 135 k-points, 1,080-point k-mesh for the optics, 328 bands): 12 min on 16 vCPUs (AMD EPYC).", "r²SCAN single point with independent-particle optics (12 atoms, 135 k-points, 1,080-point k-mesh for the optics, 164 bands): 99 s on 16 vCPUs (AMD EPYC).", "r²SCAN single point with independent-particle optics (12 atoms, 120 k-points, 60-point k-mesh for the optics, 164 bands, k·p interpolation between the k-points): 1.7 min on 4 vCPUs (AMD EPYC).", "Together these used 5.0 vCPU-hours."]}}